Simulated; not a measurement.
{"formula": "Na3Tl3MgCl8", "space_group": "R-3m", "property": "effective masses", "method": {"name": "r²SCAN+rVV10 without spin–orbit coupling or phonons, as the bare bands' conductivity masses, averaged over each edge's carriers at 300 K", "program": "The DFT code and BoltzTraP2 26.3.1", "known_error": "Without spin–orbit coupling, masses in compounds of Tl, Pb, Bi, Po or At can be far off, and in our tests on two lead chalcogenides were about four times the measured ones or more."}, "notes": ["A carrier's mass is the harmonic mean over directions.", "The distance to the next band is the least at one k-point, among the states within 0.1 eV of the edge.", "Spin–orbit coupling on its heavy atoms can change the masses markedly.", "Coordinates of k are in the reciprocal axes of the conventional cell.", "The remaining notes are on the crystal's structure and ground state.", "Without spin–orbit coupling, the gap in r²SCAN+rVV10 of a halide of Tl or Pb is typically about 10% too narrow.", "With spin–orbit coupling a gap in r²SCAN+rVV10 is usually too narrow, so it needn't be nearer the real one than the gap without."], "values": {"electron_mass_mₑ": 0.64, "electron_masses_by_direction_mₑ": {"in the ab plane": 0.59, "along c": 0.78}, "electron_density_of_states_mass_mₑ": 0.63, "effective_density_of_conduction_states_at_300_K_per_cm3": 1.3e+19, "conduction_bottom_at": "Γ", "distance_to_the_next_conduction_band_eV": 0.53, "hole_mass_mₑ": 0.96, "hole_masses_by_direction_mₑ": {"in the ab plane": 2.6, "along c": 0.42}, "hole_density_of_states_mass_mₑ": 1.4, "effective_density_of_valence_states_at_300_K_per_cm3": 4.1e+19, "valence_top_at": "zone-boundary point k = (0, 0, 1.5)", "distance_to_the_next_valence_band_eV": 0.29}, "structure": {"cell": {"a": 7.976, "c": 22.165}, "sites": [["Na", "9d", 0.5, 0, 0.5], ["Tl", "9e", 0.5, 0, 0], ["Mg", "3b", 0, 0, 0.5], ["Cl", "6c", 0, 0, 0.2359], ["Cl", "18h", 0.152, 0.848, 0.5644]], "relaxed_in": "r²SCAN+rVV10", "starting_structure": "a calculated one from the Alexandria database"}, "ground_state": {"method": "r²SCAN+rVV10", "program": "dft", "energy_above_hull_meV_per_atom": 40, "magnetic_order": "none"}, "run_times": {"this_property": ["r²SCAN+rVV10 single point with band energies, 5 runs (15 atoms, 25 k-points): from 5 s (bands at 24 k-points) to 45 s (bands at 320 k-points) on 16 vCPUs (Intel Xeon), summing to 1.7 min.", "BoltzTraP2, band interpolation and Boltzmann transport (15 atoms, 4 bands, 238 irreducible k-points): 3 s on 4 vCPUs (Intel Xeon).", "Together these used 28 vCPU-minutes."]}}